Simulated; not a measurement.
{"formula": "CrNi9Sb2", "space_group": "P4/mmm", "property": "Bader charges", "method": {"name": "r²SCAN, with Bader's analysis of the density", "program": "our DFT code", "known_error": "In our tests on over 100 crystals, our DFT code's and VASP's mean charges of an element differed by 0.01 e in the median, and by about 0.3 e at most, in perchlorates, where our DFT code's match a calculation with all the electrons."}, "notes": ["Sites are numbered by element in the order of the structure's list, and are given only where an element's atoms differ by 0.05 e or more.", "A Bader charge is not an oxidation state: in a salt it's usually smaller, and in an alloy it also counts how the atoms share the space.", "Our own script averages the atoms' charges, and gives any maximum of the density on a bond between two like atoms of a non-metal or metalloid to those atoms.", "Electrons between the atoms, as in an electride, count as an atom's unless the density has a maximum there.", "The values leave out spin–orbit coupling.", "The remaining notes are on the crystal's structure and ground state.", "r²SCAN puts the magnetic metals Cr, Fe and Co too low in energy beside many of their compounds, so one that has been made can seem unstable, most of all where that element is among its competing phases.", "r²SCAN can give a metal moments that are too large, or that the real one lacks, and can choose the wrong order."], "structure": {"cell": {"a": 3.65, "c": 10.864}, "sites": [["Cr", "1a", 0, 0, 0], ["Ni", "1c", 0.5, 0.5, 0], ["Ni", "2e", 0, 0.5, 0.5], ["Ni", "2h", 0.5, 0.5, 0.3317], ["Ni", "4i", 0, 0.5, 0.1564], ["Sb", "2g", 0, 0, 0.3258]], "relaxed_in": "r²SCAN", "starting_structure": "a calculated one from the Alexandria database"}, "values": {"mean_charges_e": {"Cr": 0.85, "Ni": -0.17, "Sb": 0.32}, "charges_of_unlike_sites_e": {"Ni1": -0.23, "Ni2": -0.09, "Ni3": -0.12, "Ni4": -0.21}, "mean_basin_volumes_Å3": {"Cr": 9.9, "Ni": 11.4, "Sb": 16.1}}, "ground_state": {"method": "r²SCAN", "program": "our DFT code", "energy_above_hull_meV_per_atom": 37, "magnetic_order": "ferromagnetic"}, "run_times": {"this_property": ["Our DFT code, r²SCAN single point with Bader charges (12 atoms, 784 k-points, spin-polarised): 44 s on 16 vCPUs (AMD EPYC)."]}}